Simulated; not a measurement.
{"formula": "BaAgSeF", "space_group": "P4/nmm", "property": "vacancy", "of": {"defect": "F vacancy", "charge": 0}, "method": {"name": "r²SCAN supercell, relaxed in a fixed cell", "program": "dft", "known_error": "In 25 pure metals the vacancy's energy was 0.3 eV from the measured one on average and up to 1.1 eV off, and five vacancies other than O's in compounds with a gap were 0.2 to 1.1 eV too low; no alloy or metallic compound was checked, and of magnetic compounds only two oxides, whose O vacancies were 0.3 and 0.9 eV too high."}, "notes": ["It is in a supercell of 64 atoms that repeats every 12.3 Å.", "In the compound the chemical potential of F is at most its element's, and wherever it is lower, the vacancy costs less by as much.", "Only the neutral defect was calculated, though in a crystal with a gap a charged one may cost less.", "The remaining notes are on the crystal's structure and ground state.", "r²SCAN puts Cu's and Ag's filled d levels too high, so such a compound's gap is typically 0.6 to 1.1 eV too narrow, and can close."], "values": {"formation_energy_with_its_atom_put_in_its_element_eV": 6.49, "the_same_with_no_atom_moved_eV": 6.54, "element_as": "F₂ molecules", "change_of_net_moment_muB": 0.9}, "structure": {"origin_choice": 2, "cell": {"a": 4.354, "c": 9.489}, "sites": [["Ag", "2a", 0.75, 0.25, 0], ["Ba", "2c", 0.25, 0.25, 0.3411], ["Se", "2c", 0.25, 0.25, 0.8185], ["F", "2b", 0.75, 0.25, 0.5]], "relaxed_in": "r²SCAN", "starting_structure": "a calculated one from the Materials Project"}, "ground_state": {"method": "r²SCAN", "program": "dft", "energy_above_hull_meV_per_atom": 0, "magnetic_order": "none"}, "notes_on_the_results": {"notes": ["Relaxing moves the nearest atoms: 4 Ba by 0.07 Å outwards; 4 F by 0.02 Å inwards.", "The crystal's gap in r²SCAN is 1.75 eV, and the vacancy leaves 1.0 electrons in levels about 0.1 eV under the conduction band. In so small a cell, the vacancy's energy can lie 0.5 eV from a lone one's.", "A learned potential (PET-OMat) gave DFT its first guess, and found no other low minimum by pushing the atoms around this vacancy."]}, "run_times": {"this_property": ["The learned potential PET-OMat, relaxations of a supercell with a vacancy (63 atoms, 1 defect position): 30 s on 16 vCPUs (AMD EPYC).", "r²SCAN relaxation in a fixed cell, 3 runs (9 k-points, 4 steps): from 26 s (64 atoms) to 62 s (63 atoms, spin-polarised) on 16 vCPUs (AMD EPYC), summing to 2.1 min.", "r²SCAN single point, 4 runs (63 atoms, spin-polarised): from 34 s (9 k-points) to 57 s (16 k-points) on 16 vCPUs (AMD EPYC), summing to 2.9 min.", "r²SCAN single point, 2 runs (8 atoms): 6 s (72 k-points) and 8 s (128 k-points) on 4 vCPUs (AMD EPYC).", "Together these used 88 vCPU-minutes.", "Its runs, timed or not, include those on the perfect crystal, but not any shared ones behind its element's energy."]}}